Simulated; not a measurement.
{"formula": "CdSe", "space_group": "P6_3mc", "property": "a dopant's or impurity's charge states, levels and formation energy", "of": {"defect": "C on Cd's site"}, "series": ["Guests on Cd's site in CdSe (P6_3mc)", "C on Cd's site in different crystals"], "results": {"r²SCAN+rVV10": {"method": {"name": "r²SCAN+rVV10 supercell at one k-point, searched from several starting structures in PBEsol, corrected for its size, and set against HSE06's band edges, with the energies of the states that are stable or nearly so from a larger supercell of 96 atoms at four k-points", "program": "VASP 6.6.1 for the supercells and the alignment of the band edges, and our DFT code for the host's permittivities, gap in HSE06 and competing phases, with our own scripts for the search, the relaxations and the size correction", "known_error": "As it's run here, against 16 measured levels of s and p elements on a site (12 in Si or Ge), this method was 0.09 eV off on average, or 7% of the gap (34% at worst), where guessing mid-gap is 31% off. That passed our mark. It gave no value for 2 more. The tests of the method as it's run here weren't blind: the calculation, and our rules for which values count, were refined after results on those cases had been seen, though nothing was fitted to them. Formation energies were checked only for 8 interstitial 3d metals in Si, and were 0.43 eV (16%) from measured ones on average, and mostly too low.", "formation_energies": "They are VASP's, all raised by 0.08 eV, which is our DFT code's difference from it on single points at a charge of +2, each with its own elements. That is because VASP's PAW files here are lighter."}, "values": {"host_band_gap_in_HSE06_eV": 1.58, "stable_charges": null, "transition_levels": [{"charges": "+2/+1", "above_valence_band_eV": null, "below_conduction_band_eV": null}], "formation_energy_with_fermi_level_at_valence_band_top_eV": {"+2": 3.19, "+1": null}, "formation_energy_with_fermi_level_in_mid_gap_eV": 4.78, "growth_for_these_energies": {"favours_the_defect": "most", "chemical_potentials_from_elements_at_0_K_eV": {"C": 0.0, "Cd": -1.45}, "in_equilibrium_with": ["elemental C", "elemental Se"]}}, "bader_charges": {"method": "Bader's partition of r²SCAN+rVV10's density in our DFT code, on VASP's structures and spins, in units of e. They are usually much smaller than formal charges.", "by_the_cell's_charge": {"+2": {"guest": -0.39, "atom_that_it_replaces": 0.82, "nearest_neighbours": [{"element": "Se", "count": 4, "mean_charge": -0.32, "in_the_perfect_crystal": -0.82}]}, "0": {"guest": -0.15, "atom_that_it_replaces": 0.82, "nearest_neighbours": [{"element": "Se", "count": 4, "mean_charge": -0.56, "in_the_perfect_crystal": -0.82}]}}}, "second_code": {"method": "Our DFT code repeated the stable states in r²SCAN+rVV10 as single points on VASP's structures and spins, with its own PAW files and its own energies of the elements. It then searched each for a lower electronic state, with the spin free and the atoms held. The structures, the band edges, any change in a larger supercell and any hydrogen-like estimate are taken from the first calculation, so those aren't checked.", "formation_energy_from_the_elements_in_mid_gap": {"VASP_eV": 6.15, "dft_eV": 6.23, "difference_as_percent": 1.2}, "search_by_charge": {"+2": "It found no state more than 0.05 eV lower.", "0": "It found no state more than 0.05 eV lower."}}}, "HSE06": {"method": {"name": "HSE06 supercell at one k-point, with the atoms relaxed from where r²SCAN+rVV10 left them after a search in PBEsol, and corrected for its size, with r²SCAN+rVV10's changes of energy in a larger supercell of 96 atoms at four k-points", "program": "Our DFT code, after the semilocal runs in VASP 6.6.1, with our own scripts for the search, the relaxations and the size correction", "known_error": "As it's run here, against 18 measured levels of s and p elements on a site (13 in Si or Ge), this method was 0.08 eV off on average, or 9% of the gap (36% at worst), and mostly too high, where guessing mid-gap is 32% off. That passed our mark. The tests of the method as it's run here weren't blind: the calculation, and our rules for which values count, were refined after results on those cases had been seen, though nothing was fitted to them."}, "values": {"host_band_gap_eV": 1.58, "stable_charges": null, "transition_levels": [{"charges": "+2/0", "above_valence_band_eV": null, "below_conduction_band_eV": null}]}}, "DD-RSH-CAM": {"method": {"name": "DD-RSH-CAM supercell at one k-point, with the atoms relaxed from where r²SCAN+rVV10 left them after a search in PBEsol, and corrected for its size, with r²SCAN+rVV10's changes of energy in a larger supercell of 96 atoms at four k-points", "program": "Our DFT code, after the semilocal runs in VASP 6.6.1, with our own scripts for the search, the relaxations and the size correction", "known_error": "As it's run here, against 16 measured levels of s and p elements on a site (13 in Si or Ge), this method was 0.10 eV off on average, or 10% of the gap (42% at worst), and mostly too high, where guessing mid-gap is 31% off. That passed our mark. It gave no value for 2 more. The tests of the method as it's run here weren't blind: the calculation, and our rules for which values count, were refined after results on those cases had been seen, though nothing was fitted to them."}, "values": {"host_band_gap_eV": 2.1, "stable_charges": null, "transition_levels": [{"charges": "+2/0", "above_valence_band_eV": null, "below_conduction_band_eV": null}]}}}, "agreement": "No functional gave this defect settled charges or levels, so there are none to compare.", "formation_energy_from_the_elements_in_mid_gap": {"about": "The guest comes from its element at 0 K, and any atom that it replaces returns to its own, so no compound limits their chemical potentials. The Fermi level is in the middle of HSE06's gap, and each method has its own lowest charge there. The elements have r²SCAN's structures and magnetic orders in each method, but for weak moments and moves worth under 0.05 eV, and any change that r²SCAN found in a larger supercell is added in each. Unless it's noted otherwise, the r²SCAN and rev-vdW-DF2 values are VASP's, shifted by our DFT code's difference from it on single points in r²SCAN. The HSE06 value comes from the same code and supercells as its levels, with no dispersion forces. The rev-vdW-DF2 value comes from single points in VASP on r²SCAN's structures and spins, at each charge within 0.5 eV of the lowest in r²SCAN. HSE06's and rev-vdW-DF2's formation energies haven't been checked against measurements.", "r²SCAN+rVV10": {"program": "VASP, shifted towards our DFT code", "charge": 2, "energy_eV": 6.23}, "HSE06": {"no_value": "It isn't settled in this method."}, "rev-vdW-DF2": {"program": "VASP, shifted towards our DFT code", "charge": 2, "energy_eV": 5.37}, "agreement": {"on_the_sign": "they agree", "spread_eV": 0.86, "spread_as_percent_of_the_mean_size": 15}}, "explaining_quantities": {"about": "These are for the first supercell, and the charges that came out stable, except those whose energy is only an estimate. Each functional relaxes from the last one's structure, and stops once it's predicted to gain under 8 meV more (16 in r²SCAN, after its first step), so distances may be a few hundredths of an Å off its own minimum, or still the last one's. One k-point can split bonds that should be equal, by as much as 6% for a soft centre in a narrow gap, and so a splitting of that size doesn't show a real distortion. A guest's move off its site may be false too. Orbitals are Kohn–Sham ones at the supercell's one k-point, which misses the band edges, and count from that functional's own valence-band top with no correction for the cell's charge, so they aren't transition levels. The nearest atoms needn't all be bonded.", "host_band_edges_on_r²SCAN+rVV10's_structure_with_the_mean_potentials_aligned": {"r²SCAN+rVV10": {"valence_band_top_eV": 0.0, "conduction_band_bottom_eV": 1.08}, "HSE06": {"valence_band_top_eV": -0.29, "conduction_band_bottom_eV": 1.3}}, "host_static_permittivity_in_r²SCAN_principal_values": [9.4, 9.4, 9.9], "r²SCAN+rVV10": {"moments_and_shares": "within VASP's atomic spheres", "nearest_atoms_of_the_replaced_atom_Å": {"Se": [2.64, 2.64, 2.64, 2.65]}, "by_charge": {"+2": {"is_settled": false, "no_atom_moved_in_this_functional": true, "nearest_atoms_Å": {"Se": [2.04, 2.06, 2.06, 2.07]}, "guest_off_its_site_Å": 0.0, "largest_move_of_a_host_atom_Å": 0.6, "the_cell's_moment_μB": 0, "highest_filled_orbital": {"eV": -0.29, "percent_on_the_guest": 0}, "lowest_empty_orbital": {"eV": 1.28, "percent_on_the_guest": 19}}, "0": {"is_settled": false, "no_atom_moved_in_this_functional": true, "nearest_atoms_Å": {"Se": [2.23, 2.25, 2.25, 2.45]}, "guest_off_its_site_Å": 0.02, "largest_move_of_a_host_atom_Å": 0.42, "the_cell's_moment_μB": 0, "highest_filled_orbital": {"eV": 0.69, "percent_on_the_guest": 19}, "lowest_empty_orbital": {"eV": 2.12, "percent_on_the_guest": 7}}}}, "HSE06": {"moments_and_shares": "Hirshfeld's and Voronoi's, in our DFT code", "nearest_atoms_of_the_replaced_atom_Å": {"Se": [2.64, 2.64, 2.64, 2.65]}, "by_charge": {"+2": {"is_settled": false, "nearest_atoms_Å": {"Se": [2.03, 2.05, 2.05, 2.06]}, "guest_off_its_site_Å": 0.01, "largest_move_of_a_host_atom_Å": 0.62, "the_cell's_moment_μB": 0, "highest_filled_orbital": {"eV": -0.31, "percent_on_the_guest": 0}, "lowest_empty_orbital": {"eV": 1.98, "percent_on_the_guest": 11}}, "0": {"is_settled": false, "nearest_atoms_Å": {"Se": [2.23, 2.25, 2.25, 2.46]}, "guest_off_its_site_Å": 0.02, "largest_move_of_a_host_atom_Å": 0.41, "the_cell's_moment_μB": 0, "highest_filled_orbital": {"eV": 0.82, "percent_on_the_guest": 15}, "lowest_empty_orbital": {"eV": 2.65, "percent_on_the_guest": 5}}}}, "DD-RSH-CAM": {"moments_and_shares": "Hirshfeld's and Voronoi's, in our DFT code", "nearest_atoms_of_the_replaced_atom_Å": {"Se": [2.64, 2.64, 2.64, 2.65]}, "by_charge": {"+2": {"is_settled": false, "nearest_atoms_Å": {"Se": [2.01, 2.02, 2.03, 2.04]}, "guest_off_its_site_Å": 0.01, "largest_move_of_a_host_atom_Å": 0.64, "the_cell's_moment_μB": 0, "highest_filled_orbital": {"eV": -0.31, "percent_on_the_guest": 0}, "lowest_empty_orbital": {"eV": 2.47, "percent_on_the_guest": 10}}, "0": {"is_settled": false, "nearest_atoms_Å": {"Se": [2.23, 2.24, 2.24, 2.45]}, "guest_off_its_site_Å": 0.02, "largest_move_of_a_host_atom_Å": 0.41, "the_cell's_moment_μB": 0, "highest_filled_orbital": {"eV": 0.86, "percent_on_the_guest": 15}, "lowest_empty_orbital": {"eV": 3.17, "percent_on_the_guest": 5}}}}}, "structure": {"host": {"relaxed_in": "r²SCAN+rVV10", "relaxed_by": "our DFT code", "cell": {"a": 4.316, "c": 7.043}, "sites": [["Cd", "2b", "1/3", "2/3", 0], ["Se", "2b", "1/3", "2/3", 0.3757]], "starting_structure": "a measured one from the Crystallography Open Database"}, "defect_in_r²SCAN+rVV10": {"supercell_vectors_Å": [[8.633, 0.0, -7.043], [-4.316, 7.476, -7.043], [4.316, 7.476, 7.043]], "the_16_nearest_atoms_from_the_guest_by_charge_Å": {"+2, not settled": [["Se", -1.67, -0.95, -0.66], ["Se", 0.02, 1.94, -0.68], ["Se", 1.67, -1.0, -0.67], ["Se", 0.04, 0.02, 2.07], ["Cd", -2.03, -1.15, -3.47], ["Cd", -2.13, -1.24, 3.4], ["Cd", 2.08, -1.19, -3.47], ["Cd", 0.07, 2.39, -3.48], ["Cd", 2.21, 3.61, 0.11], ["Cd", 0.02, 2.54, 3.4], ["Cd", 2.23, -1.23, 3.4], ["Cd", 4.26, 0.07, -0.02], ["Cd", -4.27, 0.08, 0.11], ["Cd", -2.21, 3.66, -0.03], ["Cd", 2.05, -3.75, 0.1], ["Cd", -2.09, -3.77, -0.02]], "0, not settled": [["Se", 1.82, -1.04, -0.75], ["Se", -1.82, -1.05, -0.78], ["Se", 0.04, 2.1, -0.8], ["Se", 0.06, 0.01, 2.45], ["Cd", -2.08, 3.62, -0.02], ["Cd", -2.06, -1.21, -3.46], ["Cd", 2.13, 3.62, 0.02], ["Cd", -4.21, -0.01, 0.03], ["Cd", -2.1, -3.65, -0.02], ["Cd", 4.21, 0.02, 0.0], ["Cd", 2.12, -3.65, 0.03], ["Cd", 2.15, -1.19, -3.43], ["Cd", -2.05, -1.18, 3.51], ["Cd", 0.06, 2.47, -3.47], ["Cd", 0.05, 2.44, 3.51], ["Cd", 2.16, -1.2, 3.53]]}}}, "notes": {"on all the methods": ["Charges from +2 to 0 were calculated, in a supercell of 48 atoms whose images lie 11.1 Å apart. There, at one mean-value k-point, away from Γ, VASP relaxed 45 defect structures with PBEsol, and then, with r²SCAN+rVV10, the best at each charge that the defect held. A relaxation stops, often at its first step in the second functional, once it is predicted to gain under 4 meV more in the first or 8 meV in the second (16 after its first step), and that gain is counted. One that runs out of steps may have up to 50 meV left. The size correction (after Kumagai and Oba) uses a static permittivity of 9.4 to 10.0 by axis. Of the structures in PBEsol, 28 began from random distortions, at charges of +2, +1 and 0. Where PBEsol left other forms near the best there, the lowest few were relaxed in r²SCAN+rVV10 too. Last, three in PBEsol began from the best structure of a nearby charge. That stage, with its finds carried to nearby charges, lowered the first supercell's own state by 0.32 eV at +1. Since the first supercell's size can decide between close structures, two more of them, at charges of +2 and 0, were relaxed in r²SCAN+rVV10 in a larger one too. No clearly lower state came of that.", "No run was made at a negative charge, since the search stops where PBEsol shows no level of the defect's own for more electrons, so such a state isn't ruled out.", "Only the nearest neighbours are listed, so longer bonds may be left out.", "Every value leaves out spin–orbit coupling, which in r²SCAN+rVV10 narrows the host's gap by 0.12 eV (11%).", "The host was relaxed with its symmetry kept. On a coarser k-mesh that both codes took, VASP's gap with the supercell's PAW files differs from our DFT code's in HSE06 by −0.005 eV (−0.3%), and in DD-RSH-CAM by +0.011 eV (+0.5%).", "DD-RSH-CAM's share of exact exchange comes from the electronic permittivity in r²SCAN, and wasn't made self-consistent. Fitted to the screening in the random-phase approximation on r²SCAN's bands, its inverse range is 1.19 Å⁻¹.", "The search can still miss a lower structure. In 91 settled defects of a random sample, twelve further random starting structures at each charge that they held lowered the least energy at some Fermi level by over 0.1 eV in 11, in r²SCAN's first supercell. The median of those falls was 0.4 eV (17% of the gap), and the largest 1.9 eV. Counting unstable charges too, 27 of 424 states fell by over 0.1 eV. This record's values include no such further random structures.", "At a charge of +1, the stage with random starts replaced the search's earlier state, for a gain of under 0.5 eV. That earlier state didn't go on to any larger supercell or hybrid, where it could be the lower. ", "To scale any error here, 0.1 eV is 6.3% of this crystal's gap in HSE06. The tests and other runs of ours that the methods' notes cite mostly used earlier builds of the programs."], "on r²SCAN+rVV10": ["Aligned by the mean electrostatic potential, HSE06's valence-band top lies 0.29 eV below r²SCAN+rVV10's, and its conduction-band bottom 0.22 eV above r²SCAN+rVV10's, whose gap is 1.08 eV with the supercell's settings. Unless it is said below, a deep level stays put while those edges move, so its depth changes by that edge's shift.", "With r²SCAN+rVV10, VASP also relaxed the states that are stable or nearly so in a larger supercell, of 96 atoms whose images lie 14.1 Å apart, and corrected them likewise. That changed their energies by −0.07 eV at +2 and −0.05 eV at 0. In that cell they and the perfect crystal were last relaxed with four k-points in place of one, which by itself changed their energies by up to 0.01 eV. The results include those changes, while the structures are the first cell's. Any other charge takes the change of the nearest one that was repeated. Counting from the valence-band top, the first cell alone gave (+2/0) unsettled at 0.96 eV.", "The level (+2/+1) isn't settled: at a charge of +1, the search for a trapped electron found, as its lowest, one that has at most a quarter of its orbital on any one atom, and whose depth this method can't give. Such a carrier can still be a small polaron that one atom shares with its neighbours. By r²SCAN or r²SCAN+rVV10, with the self-interaction taken out, most that we examined had over two thirds of their orbital on seven atoms. Whatever that state's energy, the charges +2 and 0 cross 0.97 eV above the valence-band top and 0.61 eV below the conduction-band bottom.", "At a charge of +2, it has 4 Se at 2.04 to 2.07 Å, where Cd had 4 Se at 2.64 Å. At a charge of 0, it has 4 Se at 2.23 to 2.45 Å, where Cd had 4 Se at 2.64 Å.", "These further numbers aren't settled. A state at a charge of +1 isn't counted, since a carrier might trap itself more deeply. If it is counted, then by r²SCAN+rVV10's own states, at +2, +1 and 0, (+2/+1) lies 0.57 eV above the valence-band top, and (+1/0) lies 0.21 eV below the conduction-band bottom. The formation energy in mid-gap is then 4.55 eV, under the conditions of growth that favour the defect most. At a charge of +1 the search for a trapped electron found one that is bound by 0.77 eV, but only 21% of it lies on its leading atom. The distortion that traps the electron costs 0.47 eV, so that its light would peak at 0.35 eV.", "Whether a charge more negative than +1 is stable isn't known, since that turns on an energy that this method can't give.", "These numbers aren't settled, and are only for information. The charges that came out stable are +2 and 0. With the Fermi level at the valence-band top, the formation energy came out at 4.71 eV or less at a charge of +1 and 5.14 eV at 0. A bound isn't a run's energy, but that of the next charge with a weakly bound carrier added. Counted from the valence-band top, the runs put the level (+2/0) at 0.97 eV.", "The chemical potentials rest on energies at 0 K in r²SCAN+rVV10, by our DFT code, of the elements, the host and any competing phases, each relaxed within its symmetry and searched for lower magnetic states in small cells. Those phases were picked from lists of known and predicted crystals by earlier calculations and learned potentials' estimates, so one may have been missed. Unmeasured cells that seem to be only the host with a little of the guest weren't counted."], "on HSE06": ["Our DFT code then relaxed the perfect cell and three of the defect's structures in HSE06, on the same lattice but without dispersion forces. The perfect cell's atoms hardly moved. The valence-band top and the gap of 1.58 eV are HSE06's by our DFT code for the crystal's own cell, whose atoms were relaxed likewise, but on a k-mesh and with its symmetry kept. That hardly changed the gap.", "At each structure's end our DFT code searched for a lower electronic state, with the net spin free. The atoms were held in that search, so it can miss a state that is lower only once they have moved. For the states that count it found none more than 0.03 eV lower.", "With r²SCAN+rVV10, VASP also relaxed the states that are stable or nearly so in a larger supercell, of 96 atoms whose images lie 14.1 Å apart, and corrected them likewise. That changed their energies by −0.07 eV at +2 and −0.05 eV at 0. In that cell they and the perfect crystal were last relaxed with four k-points in place of one, which by itself changed their energies by up to 0.01 eV. HSE06 wasn't run in that cell, and its energies at those charges are given the same changes. Any other charge takes the change of the nearest one that was repeated.", "As the Fermi level rises through the gap, the defect's charge seems to go from +2 to 0. (+2/0) isn't settled: at a charge of +1, the search for a trapped electron found, as its lowest, one that has at most a quarter of its orbital on any one atom, and whose depth this method can't give. Such a carrier can still be a small polaron that one atom shares with its neighbours. By r²SCAN or r²SCAN+rVV10, with the self-interaction taken out, most that we examined had over two thirds of their orbital on seven atoms. Whatever that state's energy, the charges +2 and 0 cross 1.20 eV above the valence-band top and 0.38 eV below the conduction-band bottom. The charge of 0 may not be stable at all, since the state at a charge of +1 may lie lower. No negative state was found to be stable in the gap.", "Counting from the valence-band top, the study from r²SCAN+rVV10's energies, in the same gap, has (+2/0) unsettled at 0.97 eV. Not all of that study's levels are settled.", "At a charge of +2, it has 4 Se at 2.03 to 2.06 Å, where Cd had 4 Se at 2.64 Å. At a charge of 0, it has 4 Se at 2.23 to 2.46 Å, where Cd had 4 Se at 2.64 Å.", "The defect's own relaxation in HSE06 gained 0.02 eV at +2 and 0.01 eV at 0.", "These further numbers aren't settled. A state at a charge of +1 isn't counted, since a carrier is held only weakly or loosely, and a distortion that wasn't calculated might trap it. If it is counted, then by HSE06's own states, at +2, +1 and 0, (+2/+1) lies 0.71 eV above the valence-band top."], "on DD-RSH-CAM": ["Our DFT code then relaxed the perfect cell and three of the defect's structures in DD-RSH-CAM, on the same lattice but without dispersion forces. The perfect cell's atoms hardly moved. The valence-band top and the gap of 2.10 eV are DD-RSH-CAM's by our DFT code for the crystal's own cell, whose atoms were relaxed likewise, but on a k-mesh and with its symmetry kept. That hardly changed the gap. DD-RSH-CAM's share of exact exchange falls from 100% at short range to 16% at long range, which is the inverse of the crystal's electronic permittivity, and is half way between at 0.4 Å.", "At each structure's end our DFT code searched for a lower electronic state, with the net spin free. The atoms were held in that search, so it can miss a state that is lower only once they have moved. For the states that count it found none more than 0.03 eV lower.", "With r²SCAN+rVV10, VASP also relaxed the states that are stable or nearly so in a larger supercell, of 96 atoms whose images lie 14.1 Å apart, and corrected them likewise. That changed their energies by −0.07 eV at +2 and −0.05 eV at 0. In that cell they and the perfect crystal were last relaxed with four k-points in place of one, which by itself changed their energies by up to 0.01 eV. DD-RSH-CAM wasn't run in that cell, and its energies at those charges are given the same changes. Any other charge takes the change of the nearest one that was repeated.", "As the Fermi level rises through the gap, the defect's charge seems to go from +2 to 0. (+2/0) isn't settled: at a charge of +1, the search for a trapped electron found, as its lowest, one that has at most a quarter of its orbital on any one atom, and whose depth this method can't give. Such a carrier can still be a small polaron that one atom shares with its neighbours. By r²SCAN or r²SCAN+rVV10, with the self-interaction taken out, most that we examined had over two thirds of their orbital on seven atoms. Whatever that state's energy, the charges +2 and 0 cross 1.46 eV above the valence-band top and 0.65 eV below the conduction-band bottom. The charge of 0 may not be stable at all, since the state at a charge of +1 may lie lower. No negative state was found to be stable in the gap.", "Counting from the valence-band top, the study from r²SCAN+rVV10's energies, in HSE06's gap of 1.6 eV, has (+2/0) unsettled at 0.97 eV. Not all of that study's levels are settled.", "At a charge of +2, it has 4 Se at 2.01 to 2.04 Å, where Cd had 4 Se at 2.64 Å. At a charge of 0, it has 4 Se at 2.23 to 2.45 Å, where Cd had 4 Se at 2.64 Å.", "The defect's own relaxation in DD-RSH-CAM gained 0.03 eV at +2 and 0.01 eV at 0.", "These further numbers aren't settled. A state at a charge of +1 isn't counted, since a carrier is held only weakly or loosely, and a distortion that wasn't calculated might trap it. If it is counted, then by DD-RSH-CAM's own states, at +2, +1 and 0, (+2/+1) lies 0.95 eV above the valence-band top, and (+1/0) lies 0.14 eV below the conduction-band bottom."]}, "run_times": ["HSE06 single point, with a search for lower states, in our DFT code (48 atoms): 854 s on 8 vCPUs (Intel Xeon).", "HSE06 relaxation, with a search for lower states, in our DFT code, 4 runs (48 atoms): 338 to 1,656 s each on 8 vCPUs (Intel Xeon).", "HSE06 band edges of the host in our DFT code (4 atoms): 16 s on 16 vCPUs (Intel Xeon).", "HSE06 relaxation of the host's own cell in our DFT code (4 atoms): 55 s on 8 vCPUs (Intel Xeon).", "DD-RSH-CAM single point, with a search for lower states, in our DFT code (48 atoms): 705 s on 8 vCPUs (Intel Xeon).", "DD-RSH-CAM relaxation, with a search for lower states, in our DFT code, 4 runs (48 atoms): 376 to 2,200 s each on 8 vCPUs (AMD EPYC, Intel Xeon).", "DD-RSH-CAM band edges of the host in our DFT code (4 atoms): 17 s on 16 vCPUs (Intel Xeon).", "DD-RSH-CAM relaxation of the host's own cell in our DFT code (4 atoms): 51 s on 8 vCPUs (Intel Xeon).", "HSE06 single point of a reference in our DFT code, 2 runs (2 to 4 atoms): 16 to 35 s each on 8 vCPUs (AMD EPYC).", "r²SCAN+rVV10 single point, with a search for lower states, in our DFT code, 3 runs (48 atoms): 46 to 69 s each on 8 vCPUs (AMD EPYC).", "r²SCAN+rVV10 single point of a reference in our DFT code, 2 runs (2 to 4 atoms): 4 to 10 s each on 8 vCPUs (AMD EPYC, Intel Xeon)."]}